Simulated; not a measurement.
{"step": "HfHNF* → HfHN* + F*", "face": "HfN(100)", "about": "Part of a network of reactions for the thermal atomic layer deposition of HfN on itself. The slab was cut from the crystal at rev-vdW-DF2's lattice (a = 4.529 Å), and is 6.9 Å thick, with its lowest 50% of atoms held and Hf and N outermost. In rev-vdW-DF2 it had the lowest surface energy of 6 endings with the film's own formula, of 6 low-index faces that aren't polar, each in its smallest cell. In rev-vdW-DF2's tests of this slab with Cl, CO and an adatom, a finer k-mesh than the energies' moved an energy of adsorption by up to 0.02 eV (1.1%), a wider cell (where the site was the same) by 0.01 eV (0.6%), and more held layers by 0.07 eV (3.0%), where the percentages are of those energies' mean size. Its low work function can bring the program's warning of density in the vacuum, but 7.5 Å more vacuum moved the energies of NH₃, NH₂ and Br by at most 0.001 eV (0.1% of their binding). Vibrations are taken on a rigid slab, so by the reduced mass the stretch of a bond to one of its N, other than H's, can be a quarter or more too low.", "method": "Plane-wave PAW DFT in our DFT code. rev-vdW-DF2 made the structures and vibrations, from starts that learned potentials proposed, and r²SCAN+rVV10, optB88-vdW and RPBE are single points on those structures. optB88-vdW is close kin to rev-vdW-DF2, so their agreement shows little, and RPBE has no dispersion, so it binds large fragments too weakly. A star marks what is adsorbed. Each fragment is alone in its cell on a clean face, where a film that grows is crowded and rough. Energies are electronic, with no zero-point energy unless they say so. The slab is Hf40N40, with its lowest 40 atoms held, in a cell of 1.03 nm² by 22.5 Å, with a dipole correction. Its k-mesh is 2×2 shifted for structures and 3×3 for energies, which are extrapolated from a Gaussian smearing of 0.2 eV. Each energy had a search for lower electronic states. rev-vdW-DF2's also tested for a magnet, and the other methods have spin only where it found one. Wavenumbers are with the slab held still, so by the reduced mass the stretch of a bond to one of its atoms is too low, by up to about half where that atom is much the lighter. Reactants and products are each at their lowest found, and apart, from runs that aren't among those timed here. Atoms count as bonded within 1.22 times the sum of their covalent radii plus 0.1 Å, and hollows of different stacking aren't told apart.", "search": "The learned potential PET-MAD began 18 scans and 40 guesses with the bonds half made, and refined the lowest, which it also tried at 24 other places. Another learned potential climbed from 32 copies of the lowest tops. DFT tried 2 of the lowest paths, and a lower one may exist. Moves between sites and conformers are taken to be faster than the step. One calculator jumped between all these structures, which is the likely cause of any warning on its trajectory's energy.", "known_errors": ["Against 15 barriers of small molecules on Ru, Rh, Ir and NiAl, derived from measurements (three are those of functionals that match molecular beams, one of them RPBE), the mean absolute error was 0.41 eV (46% of the mean size) in rev-vdW-DF2, 0.50 (55%) in r²SCAN+rVV10, 0.35 (39%) in optB88-vdW and 0.16 (18%) in RPBE. On average rev-vdW-DF2 put the 7 from the gas 0.56 eV (77%) too low, the 5 splittings on the surface 0.29 eV (31%) too low and the 3 recombinations 0.28 eV (22%) too high. In rev-vdW-DF2, 29 differences between them of over 0.2 eV (0.87 on average) were 58% off, and 86% had the right sign. So rev-vdW-DF2 missed our pass mark (0.2 eV and 25%, with differences under 50% off and 85% right in sign). RPBE met it. Trends between faces are barely tested. No measured case had a halogen, a precursor or a large ligand, or was on Mo or a silicide.", "In all 26 whole reactions that were checked against tabulated enthalpies (of metal halides, carbonyls and RuO₄), all four methods put the way from the gaseous precursor to the film too far uphill, by a mean 1.6 to 1.9 eV a molecule (47% to 57% of the mean size). Their spread doesn't show this error, and how it's shared among the steps is unknown.", "A random 162 steps were searched again on PET-MAD alone, about three times as hard and from another seed. In rev-vdW-DF2 its top was over 0.1 eV lower (about 14% of a typical barrier) in 24, and that much higher in 11. Only 10 of the lower ones were converged saddles that lead to the products, and those were at most 0.5 eV lower.", "As a test of the program alone, VASP made r²SCAN+rVV10 single points on the same structures for 1099 steps of smaller fragments without spin. Its barriers differed from our DFT code's by a mean 0.004 eV (0.6% of their mean size), and by at most 0.03."], "outcome": "The top is a saddle that was converged on DFT's forces, with a negative curvature along its mode. DFT relaxations from its two sides gave the structures before and after it. Those could stop at 0.05 eV/Å, so either may be a shelf and no true minimum.", "top_above_the_reactants_eV": {"rev-vdW-DF2": 1.21, "r²SCAN+rVV10": 1.18, "optB88-vdW": 1.15, "RPBE": 1.16, "range": "0.06 eV, 5% of their mean size (0.06 eV without RPBE)"}, "reaction_energy_eV": {"rev-vdW-DF2": 0.57, "r²SCAN+rVV10": 0.45, "optB88-vdW": 0.47, "RPBE": 0.34, "range": "0.23 eV, 50% of their mean size (0.12 eV without RPBE)", "signs": "agree"}, "rates": {"about": "By transition-state theory, at kT/h over the highest in free energy of the top and the two sides, with no tunnelling, diffusion or count of equivalent paths. Where two fragments meet, a constant is per site, and is to be multiplied by both coverages. The adsorbate's atoms vibrate harmonically on a rigid slab, with imaginary modes and those under 50 cm⁻¹ raised to that, which understates the entropy of what is loosely bound.", "°C": [200, 300, 400], "forward": {"rev-vdW-DF2_zero_point_change_to_the_top_eV": -0.02, "rev-vdW-DF2_prefactor_over_the_top_at_300_°C_per_s": "6.5e+12", "log10_rate_constant_per_s": {"rev-vdW-DF2": [0.1, 2.3, 3.9], "r²SCAN+rVV10": [0.4, 2.6, 4.1], "optB88-vdW": [0.7, 2.8, 4.3], "RPBE": [0.6, 2.7, 4.3], "range": [0.6, 0.5, 0.4], "range_without_RPBE": [0.6, 0.5, 0.4]}}, "backward": {"rev-vdW-DF2_zero_point_change_to_the_top_eV": 0.0, "rev-vdW-DF2_prefactor_over_the_top_at_300_°C_per_s": "1.4e+12", "log10_rate_constant_per_s": {"rev-vdW-DF2": [5.3, 6.5, 7.3], "r²SCAN+rVV10": [4.3, 5.7, 6.6], "optB88-vdW": [4.8, 6.1, 7.0], "RPBE": [3.4, 4.9, 6.0], "range": [1.9, 1.6, 1.3], "range_without_RPBE": [1.0, 0.8, 0.7]}}}, "in_rev-vdW-DF2": {"apart": {"HfHNF*": "Hf to 4 Hf and 1 N; F to 1 Hf; H to 1 Hf; N to 1 Hf", "HfHN*": "Hf to 4 Hf and 1 N; H to 1 Hf; N to 1 Hf", "F*": "F to 1 Hf"}, "along_the_path": {"before": {"eV_against_the_top_on_the_structures_mesh": -1.06, "parting_Hf1–F2_Å": 2.24, "bonded": "Hf to 4 Hf and 1 N; F to 1 Hf; H to 1 Hf; N to 1 Hf"}, "top": {"eV_against_the_top_on_the_structures_mesh": 0.0, "parting_Hf1–F2_Å": 3.64, "bonded": "Hf to 4 Hf and 1 N; F to 2 Hf; H to 1 Hf; N to 1 Hf"}, "after": {"eV_against_the_top_on_the_structures_mesh": -0.47, "parting_Hf1–F2_Å": 5.02, "bonded": "Hf to 4 Hf and 1 N; F to 1 Hf; H to 1 Hf; N to 1 Hf"}}, "at_the_top": {"bonds_to_the_slab_Å": {"Hf1–N(s)": [2.15], "Hf1–Hf(s)": [3.0, 3.17, 3.24, 3.31], "F2–Hf(s)": [2.2, 2.38], "H3–Hf(s)": [2.02], "N4–Hf(s)": [2.01]}, "own_bonds_Å": {"Hf1–H3": 1.98, "Hf1–N4": 1.86}, "bader_charge_e": -1.38, "bader_charges_e": {"Hf1": 1.41, "F2": -0.79, "H3": -0.59, "N4": -1.4}, "work_function_eV": {"clean": 2.87, "with_it": 3.47}, "d_band_centre_of_the_bonded_atoms_when_clean_eV": 1.44, "largest_move_of_a_slab_atom_Å": 0.34, "wavenumbers_cm-1": "72i 81 98 150 187 239 343 546 578 774 1056 1356", "structure_Å": "Hf1 0.00 0.00 2.17; F2 0.59 3.56 1.71; H3 -1.62 1.10 1.92; N4 -0.78 -1.69 2.15; Hf(s) -0.99 -2.01 0.18; Hf(s) 1.10 2.26 0.02; Hf(s) -2.04 1.17 -0.05; Hf(s) 2.13 -0.86 0.00; N(s) 0.01 0.15 0.03; Hf(s) 0.08 5.10 -0.02"}}, "run_times": ["a search for a fragment's poses with the learned potential PET-MAD (84 atoms): 283 s on 16 vCPUs (Intel Xeon).", "a search for a step's saddles with the learned potential PET-MAD (84 atoms): 768 s on 16 vCPUs (Intel Xeon).", "rev-vdW-DF2 search for a saddle and its ends in our DFT code, with the learned potential PET-MAD choosing the steps (84 atoms): 821 s on 16 vCPUs (Intel Xeon).", "rev-vdW-DF2 relaxation of a slab in our DFT code (80 atoms): 41 s on 16 vCPUs (AMD EPYC).", "rev-vdW-DF2 single point on a slab in our DFT code, with a search for lower electronic states, 3 runs (80 to 84 atoms): 29 to 658 s each on 16 vCPUs (AMD EPYC, Intel Xeon).", "r²SCAN+rVV10 single point on a slab in our DFT code, with a search for lower electronic states, 2 runs (80 to 84 atoms): 399 to 479 s each on 16 vCPUs (Intel Xeon).", "optB88-vdW single point on a slab in our DFT code, with a search for lower electronic states, 2 runs (80 to 84 atoms): 155 to 164 s each on 16 vCPUs (Intel Xeon).", "RPBE single point on a slab in our DFT code, with a search for lower electronic states, 2 runs (80 to 84 atoms): 51 to 210 s each on 16 vCPUs (AMD EPYC, Intel Xeon).", "searches for saddles and their ends with a learned potential, and not DFT (84 atoms): 24 s on one shared H100.", "rev-vdW-DF2 force constants of an adsorbate by finite differences in our DFT code (84 atoms): 653 s on 16 vCPUs (Intel Xeon)."]}